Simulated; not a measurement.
{"series": "Hf0.5Zr0.5O2 with n Co on cation sites and n anion vacancies, in a cell of 32 formula units, stress-free", "what_changes": "the number n", "about": "These values are gathered from the members' own records, and the series may have further members that aren't given here. A pair of members is compared in the methods that have both. The methods disagree on it if two put it in opposite orders, each by more than any stated margin, and it's otherwise too close to tell if one is within that margin. Signs are counted likewise. A percentage is null where the mean size is within the margin. Agreement between methods doesn't show that they're right.", "quantities": [{"quantity": "the monoclinic (P2₁/c) phase's energy over the polar phase's, in meV per formula unit", "methods_and_checks": ["DFT, from structures that the learned potential PET-MAD proposed. Each semilocal functional has its own relaxations, and any other method is a single point on those of r²SCAN+rVV10. The nearest checks against measurements follow, for r²SCAN+rVV10. The tetragonal phase's energy over the monoclinic's at 0 K, against the heats of that change in hot HfO2 and ZrO2: 28% too high on 2 values (mark 30%); the change is 98% off. This missed our marks. Whether the dopants with which one lab found a high remanent polarisation (Y, La, Sr, Ba, Nd, Sm and Er) favour polar over monoclinic HfO2, at 6.25%, more than those with a low one (Al, Ga, In, Mg, Co and Ni): 42 of 42 pairs go the right way. This met our marks. The order within either group wasn't tested. Which way HfO2's phases move with more Y, Sr, Ba, Mg or Ce, against experiment: 5 of 6 go the right way. This met our marks. The wrong one is Mg's."], "members": [{"member": "n = 0 (Hf16Zr16O64)", "r²SCAN+rVV10": -38.9, "r²SCAN": -55.7, "PBEsol": -56.4, "LDA": -44.2, "HSE06": -65.6}, {"member": "n = 1 (Zr16Hf15CoO63)", "r²SCAN+rVV10": -39.3, "r²SCAN": -55.5, "PBEsol": -56.2, "LDA": -44.4, "HSE06": -66.4}, {"member": "n = 2 (Hf15Zr15Co2O62)", "r²SCAN": -57.7, "PBEsol": -59.0, "LDA": -47.2, "HSE06": -68.5}, {"member": "n = 3 (Zr15Hf14Co3O61)", "r²SCAN": -50.8, "PBEsol": -51.1, "LDA": -38.7, "HSE06": -60.7}]}, {"quantity": "the tetragonal (P4₂/nmc) phase's energy over the polar phase's, in meV per formula unit", "methods_and_checks": ["DFT, from structures that the learned potential PET-MAD proposed. Each semilocal functional has its own relaxations, and any other method is a single point on those of r²SCAN+rVV10. The nearest checks against measurements follow, for r²SCAN+rVV10. The tetragonal phase's energy over the monoclinic's at 0 K, against the heats of that change in hot HfO2 and ZrO2: 28% too high on 2 values (mark 30%); the change is 98% off. This missed our marks. Whether the dopants with which one lab found a high remanent polarisation (Y, La, Sr, Ba, Nd, Sm and Er) favour polar over monoclinic HfO2, at 6.25%, more than those with a low one (Al, Ga, In, Mg, Co and Ni): 42 of 42 pairs go the right way. This met our marks. The order within either group wasn't tested. Which way HfO2's phases move with more Y, Sr, Ba, Mg or Ce, against experiment: 5 of 6 go the right way. This met our marks. The wrong one is Mg's."], "members": [{"member": "n = 0 (Hf16Zr16O64)", "r²SCAN+rVV10": 53.9, "r²SCAN": 56.4, "PBEsol": 50.5, "LDA": 39.2, "HSE06": 54.2}, {"member": "n = 1 (Zr16Hf15CoO63)", "r²SCAN+rVV10": 37.2, "r²SCAN": 40.3, "PBEsol": 35.5, "HSE06": 38.3}, {"member": "n = 2 (Hf15Zr15Co2O62)", "r²SCAN": 7.9, "PBEsol": 2.9, "LDA": -8.6, "HSE06": 5.2}, {"member": "n = 3 (Zr15Hf14Co3O61)", "r²SCAN": -20.8, "PBEsol": -27.8, "LDA": -36.7, "HSE06": -21.3}]}, {"quantity": "the polar phase's gap, in eV", "methods_and_checks": ["DFT, from structures that the learned potential PET-MAD proposed. Each semilocal functional has its own relaxations, and any other method is a single point on those of r²SCAN+rVV10. The gap counts a defect's level. The nearest checks against measurements follow. The HSE06 gap, against a film of Hf0.5Zr0.5O2: 6% too high on 1 value (mark 10%). This met our marks."], "members": [{"member": "n = 0 (Hf16Zr16O64)", "r²SCAN+rVV10": 4.58, "r²SCAN": 4.58, "PBEsol": 4.03, "LDA": 4.05, "HSE06": 5.72}, {"member": "n = 1 (Zr16Hf15CoO63)", "r²SCAN+rVV10": 2.14, "r²SCAN": 2.18, "PBEsol": 0.77, "LDA": 0.39, "HSE06": 4.33}, {"member": "n = 2 (Hf15Zr15Co2O62)", "r²SCAN+rVV10": 1.66, "r²SCAN": 1.68, "PBEsol": 0.3, "LDA": 0.02, "HSE06": 4.11}, {"member": "n = 3 (Zr15Hf14Co3O61)", "r²SCAN+rVV10": 1.39, "r²SCAN": 1.45, "PBEsol": 0.17, "LDA": 0.02, "HSE06": 3.77}], "agreement": {"margin": 0.03, "all methods": {"on_each_member's_sign": {"agree": 2, "disagree": 0, "too_close_to_tell": 2}, "on_each_pair's_order": {"agree": 5, "disagree": 0, "too_close_to_tell": 1}}, "r²SCAN against r²SCAN+rVV10": {"on_each_member's_sign": {"agree": 4, "disagree": 0}, "on_each_pair's_order": {"agree": 6, "disagree": 0}, "mean_difference": 0.03, "mean_absolute_difference_as_percent_of_the_mean_size": 1.2, "mean_absolute_difference_in_changes_between_members_as_percent_of_their_mean_size": 2.0}, "PBEsol against r²SCAN+rVV10": {"on_each_member's_sign": {"agree": 4, "disagree": 0}, "on_each_pair's_order": {"agree": 6, "disagree": 0}, "mean_difference": -1.12, "mean_absolute_difference_as_percent_of_the_mean_size": 46.1, "mean_absolute_difference_in_changes_between_members_as_percent_of_their_mean_size": 25.9}, "LDA against r²SCAN+rVV10": {"on_each_member's_sign": {"agree": 2, "disagree": 0, "too_close_to_tell": 2}, "on_each_pair's_order": {"agree": 5, "disagree": 0, "too_close_to_tell": 1}, "mean_difference": -1.32, "mean_absolute_difference_as_percent_of_the_mean_size": 54.1, "mean_absolute_difference_in_changes_between_members_as_percent_of_their_mean_size": 39.1}, "HSE06 against r²SCAN+rVV10": {"on_each_member's_sign": {"agree": 4, "disagree": 0}, "on_each_pair's_order": {"agree": 6, "disagree": 0}, "mean_difference": 2.04, "mean_absolute_difference_as_percent_of_the_mean_size": 83.5, "mean_absolute_difference_in_changes_between_members_as_percent_of_their_mean_size": 41.0}}}, {"quantity": "the barrier to uniform reversal by the tetragonal structure, in meV per formula unit", "methods_and_checks": ["DFT, from structures that the learned potential PET-MAD proposed. Each semilocal functional has its own relaxations, and any other method is a single point on those of r²SCAN+rVV10. A barrier is its top over the starting state, so it leaves out the larger climb from any lower structure on the way. Barriers have no measured values. The nearest checks against measurements follow, for r²SCAN+rVV10. The steepest slope of a uniform reversal's energy against its polarisation, on the route where it's least, against the coercive fields along c of (111) HfO2 films with Ce, Y or Zr: 7.7 times as large on 5 values (mark 50%). This missed our marks. Films switch by nuclei and moving walls."], "members": [{"member": "n = 0 (Hf16Zr16O64)", "r²SCAN+rVV10": 62.2, "r²SCAN": 61.1, "PBEsol": 59.2, "LDA": 56.9, "HSE06": 59.4}, {"member": "n = 1 (Zr16Hf15CoO63)", "r²SCAN+rVV10": 48.4, "r²SCAN": 48.5, "PBEsol": 46.8, "LDA": 43.0, "HSE06": 46.1}, {"member": "n = 2 (Hf15Zr15Co2O62)", "r²SCAN+rVV10": 34.1, "r²SCAN": 35.5, "PBEsol": 36.9, "LDA": 34.5, "HSE06": 34.1}, {"member": "n = 3 (Zr15Hf14Co3O61)", "note": "No value, as the reversed state distorted past our own limits for counting it as that phase, or changed its variant."}], "agreement": {"margin": 2.0, "all methods": {"on_each_member's_sign": {"agree": 3, "disagree": 0}, "on_each_pair's_order": {"agree": 3, "disagree": 0}}, "r²SCAN against r²SCAN+rVV10": {"on_each_member's_sign": {"agree": 3, "disagree": 0}, "on_each_pair's_order": {"agree": 3, "disagree": 0}, "mean_difference": 0.133, "mean_absolute_difference_as_percent_of_the_mean_size": 1.8, "mean_absolute_difference_in_changes_between_members_as_percent_of_their_mean_size": 8.9}, "PBEsol against r²SCAN+rVV10": {"on_each_member's_sign": {"agree": 3, "disagree": 0}, "on_each_pair's_order": {"agree": 3, "disagree": 0}, "mean_difference": -0.6, "mean_absolute_difference_as_percent_of_the_mean_size": 5.1, "mean_absolute_difference_in_changes_between_members_as_percent_of_their_mean_size": 20.6}, "LDA against r²SCAN+rVV10": {"on_each_member's_sign": {"agree": 3, "disagree": 0}, "on_each_pair's_order": {"agree": 3, "disagree": 0}, "mean_difference": -3.43, "mean_absolute_difference_as_percent_of_the_mean_size": 7.7, "mean_absolute_difference_in_changes_between_members_as_percent_of_their_mean_size": 20.6}, "HSE06 against r²SCAN+rVV10": {"on_each_member's_sign": {"agree": 3, "disagree": 0}, "on_each_pair's_order": {"agree": 3, "disagree": 0}, "mean_difference": -1.7, "mean_absolute_difference_in_changes_between_members_as_percent_of_their_mean_size": 10.0}}}, {"quantity": "the barrier to uniform reversal across the cation planes, in meV per formula unit", "methods_and_checks": ["DFT, from structures that the learned potential PET-MAD proposed. Each semilocal functional has its own relaxations, and any other method is a single point on those of r²SCAN+rVV10. A barrier is its top over the starting state, so it leaves out the larger climb from any lower structure on the way. Barriers have no measured values. The nearest checks against measurements follow, for r²SCAN+rVV10. The steepest slope of a uniform reversal's energy against its polarisation, on the route where it's least, against the coercive fields along c of (111) HfO2 films with Ce, Y or Zr: 7.7 times as large on 5 values (mark 50%). This missed our marks. Films switch by nuclei and moving walls."], "members": [{"member": "n = 0 (Hf16Zr16O64)", "r²SCAN+rVV10": 148.2, "r²SCAN": 161.8, "PBEsol": 152.4, "LDA": 148.3, "HSE06": 181.5}, {"member": "n = 1 (Zr16Hf15CoO63)", "r²SCAN+rVV10": 142.3, "r²SCAN": 154.0, "PBEsol": 143.3, "LDA": 139.6, "HSE06": 172.2}, {"member": "n = 2 (Hf15Zr15Co2O62)", "r²SCAN+rVV10": 160.0, "r²SCAN": 166.1, "PBEsol": 155.6, "LDA": 155.6, "HSE06": 184.4}, {"member": "n = 3 (Zr15Hf14Co3O61)", "note": "No value, as the reversed state relaxed to a structure nearer to the tetragonal phase."}], "agreement": {"margin": 2.0, "all methods": {"on_each_member's_sign": {"agree": 3, "disagree": 0}, "on_each_pair's_order": {"agree": 3, "disagree": 0}}, "r²SCAN against r²SCAN+rVV10": {"on_each_member's_sign": {"agree": 3, "disagree": 0}, "on_each_pair's_order": {"agree": 3, "disagree": 0}, "mean_difference": 10.5, "mean_absolute_difference_as_percent_of_the_mean_size": 7.0, "mean_absolute_difference_in_changes_between_members_as_percent_of_their_mean_size": 42.4}, "PBEsol against r²SCAN+rVV10": {"on_each_member's_sign": {"agree": 3, "disagree": 0}, "on_each_pair's_order": {"agree": 3, "disagree": 0}, "mean_difference": 0.267, "mean_absolute_difference_as_percent_of_the_mean_size": 2.1, "mean_absolute_difference_in_changes_between_members_as_percent_of_their_mean_size": 48.6}, "LDA against r²SCAN+rVV10": {"on_each_member's_sign": {"agree": 3, "disagree": 0}, "on_each_pair's_order": {"agree": 3, "disagree": 0}, "mean_difference": -2.33, "mean_absolute_difference_as_percent_of_the_mean_size": 1.6, "mean_absolute_difference_in_changes_between_members_as_percent_of_their_mean_size": 25.4}, "HSE06 against r²SCAN+rVV10": {"on_each_member's_sign": {"agree": 3, "disagree": 0}, "on_each_pair's_order": {"agree": 3, "disagree": 0}, "mean_difference": 29.2, "mean_absolute_difference_as_percent_of_the_mean_size": 19.4, "mean_absolute_difference_in_changes_between_members_as_percent_of_their_mean_size": 50.3}}}, {"quantity": "the barrier on the lowest free path found, in meV per formula unit", "methods_and_checks": ["DFT, from structures that the learned potential PET-MAD proposed. Each semilocal functional has its own relaxations, and any other method is a single point on those of r²SCAN+rVV10. A barrier is its top over the starting state, so it leaves out the larger climb from any lower structure on the way. On a free path the rows of atoms needn't reverse in step, so its barrier depends on the cell's size. The main method is r²SCAN+rVV10. The other methods have only the saddle that is highest in the main one. Barriers have no measured values. The nearest checks against measurements follow, for r²SCAN+rVV10. The steepest slope of a uniform reversal's energy against its polarisation, on the route where it's least, against the coercive fields along c of (111) HfO2 films with Ce, Y or Zr: 7.7 times as large on 5 values (mark 50%). This missed our marks. Films switch by nuclei and moving walls."], "members": [{"member": "n = 0 (Hf16Zr16O64)", "r²SCAN+rVV10": 56.8, "r²SCAN": 61.4, "PBEsol": 56.3, "LDA": 55.9}, {"member": "n = 1 (Zr16Hf15CoO63)", "r²SCAN+rVV10": 44.7, "r²SCAN": 45.4, "PBEsol": 43.3, "LDA": 38.6, "HSE06": 43.2}, {"member": "n = 2 (Hf15Zr15Co2O62)", "r²SCAN+rVV10": 25.5, "r²SCAN": 27.0, "PBEsol": 26.1, "LDA": 22.3, "HSE06": 25.5}, {"member": "n = 3 (Zr15Hf14Co3O61)", "note": "No value, for a reason that its own record gives."}]}, {"quantity": "the polarisation that reverses by the tetragonal structure, in μC/cm²", "methods_and_checks": ["DFT, from structures that the learned potential PET-MAD proposed. Each semilocal functional has its own relaxations, and any other method is a single point on those of r²SCAN+rVV10. The nearest checks against measurements follow, for r²SCAN+rVV10. The polarisation by the tetragonal route, against spontaneous ones inferred from Y-doped HfO2 films: 12% off on 3 values (mark 20%). This met our marks. That polarisation, against √3 times the remanent one of (111) HfO2 films with Ce, Y or Zr: 2.1 times as large on 5 values (mark 20%); the changes are 46% off; 2 of 2 go the right way. This missed our marks. A remanent value counts only the part of a film that is polar and switches."], "members": [{"member": "n = 0 (Hf16Zr16O64)", "r²SCAN+rVV10": 53.8, "r²SCAN": 52.0, "PBEsol": 54.5, "LDA": 56.7}, {"member": "n = 1 (Zr16Hf15CoO63)", "r²SCAN+rVV10": 49.7, "r²SCAN": 47.8, "PBEsol": 50.2, "LDA": 52.3}, {"member": "n = 2 (Hf15Zr15Co2O62)", "r²SCAN+rVV10": 45.8, "r²SCAN": 44.4, "PBEsol": 46.9}, {"member": "n = 3 (Zr15Hf14Co3O61)", "note": "No value, as the reversed state distorted past our own limits for counting it as that phase, or changed its variant."}], "agreement": {"margin": 0.3, "all methods": {"on_each_member's_sign": {"agree": 3, "disagree": 0}, "on_each_pair's_order": {"agree": 3, "disagree": 0}}, "r²SCAN against r²SCAN+rVV10": {"on_each_member's_sign": {"agree": 3, "disagree": 0}, "on_each_pair's_order": {"agree": 3, "disagree": 0}, "mean_difference": -1.7, "mean_absolute_difference_as_percent_of_the_mean_size": 3.4, "mean_absolute_difference_in_changes_between_members_as_percent_of_their_mean_size": 6.3}, "PBEsol against r²SCAN+rVV10": {"on_each_member's_sign": {"agree": 3, "disagree": 0}, "on_each_pair's_order": {"agree": 3, "disagree": 0}, "mean_difference": 0.767, "mean_absolute_difference_as_percent_of_the_mean_size": 1.5, "mean_absolute_difference_in_changes_between_members_as_percent_of_their_mean_size": 7.5}, "LDA against r²SCAN+rVV10": {"on_each_member's_sign": {"agree": 2, "disagree": 0}, "on_each_pair's_order": {"agree": 1, "disagree": 0}, "mean_difference": 2.75, "mean_absolute_difference_as_percent_of_the_mean_size": 5.3, "mean_absolute_difference_in_changes_between_members_as_percent_of_their_mean_size": 7.3}}}, {"quantity": "the polarisation that reverses across the cation planes, in μC/cm²", "methods_and_checks": ["DFT, from structures that the learned potential PET-MAD proposed. Each semilocal functional has its own relaxations, and any other method is a single point on those of r²SCAN+rVV10. The nearest checks against measurements follow, for r²SCAN+rVV10. The polarisation by the tetragonal route, against spontaneous ones inferred from Y-doped HfO2 films: 12% off on 3 values (mark 20%). This met our marks. That polarisation, against √3 times the remanent one of (111) HfO2 films with Ce, Y or Zr: 2.1 times as large on 5 values (mark 20%); the changes are 46% off; 2 of 2 go the right way. This missed our marks. A remanent value counts only the part of a film that is polar and switches."], "members": [{"member": "n = 0 (Hf16Zr16O64)", "r²SCAN+rVV10": 67.3, "r²SCAN": 68.5, "PBEsol": 67.0, "LDA": 66.7}, {"member": "n = 1 (Zr16Hf15CoO63)", "r²SCAN+rVV10": 66.2, "r²SCAN": 67.6, "PBEsol": 66.3, "LDA": 66.1}, {"member": "n = 2 (Hf15Zr15Co2O62)", "r²SCAN+rVV10": 69.4, "r²SCAN": 70.1}, {"member": "n = 3 (Zr15Hf14Co3O61)", "note": "No value, as the reversed state relaxed to a structure nearer to the tetragonal phase."}], "agreement": {"margin": 0.3, "all methods": {"on_each_member's_sign": {"agree": 3, "disagree": 0}, "on_each_pair's_order": {"agree": 3, "disagree": 0}}, "r²SCAN against r²SCAN+rVV10": {"on_each_member's_sign": {"agree": 3, "disagree": 0}, "on_each_pair's_order": {"agree": 3, "disagree": 0}, "mean_difference": 1.1, "mean_absolute_difference_as_percent_of_the_mean_size": 1.6, "mean_absolute_difference_in_changes_between_members_as_percent_of_their_mean_size": 21.9}, "PBEsol against r²SCAN+rVV10": {"on_each_member's_sign": {"agree": 2, "disagree": 0}, "on_each_pair's_order": {"agree": 1, "disagree": 0}, "mean_difference": -0.1, "mean_absolute_difference_as_percent_of_the_mean_size": 0.3, "mean_absolute_difference_in_changes_between_members_as_percent_of_their_mean_size": 36.4}, "LDA against r²SCAN+rVV10": {"on_each_member's_sign": {"agree": 2, "disagree": 0}, "on_each_pair's_order": {"agree": 1, "disagree": 0}, "mean_difference": -0.35, "mean_absolute_difference_as_percent_of_the_mean_size": 0.5, "mean_absolute_difference_in_changes_between_members_as_percent_of_their_mean_size": 45.5}}}]}